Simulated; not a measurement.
{"step": "Ga• + H₂S → Ga–SH + H", "site": "a dangling bond on Ga, backed by three N", "place": "0.7 Å into the GaN from interface 1, the Ga face, (0001), of GaN under SiO₂", "stack": "SiO₂ on the polar faces of GaN", "series": ["a molecule that passivates one dangling bond and frees an H atom (at H156, a dangling bond on Ga, backed by three N) in a stack of SiO₂ on the polar faces of GaN, by the molecule", "the step X• + H₂S → X–SH + H (X is the site's own atom), at the dangling bonds in a stack of SiO₂ on the polar faces of GaN"], "model": "The clean cell has 266 atoms and is 11.5 × 11.5 Å in the plane. It repeats 12 Å of GaN and 13 Å of amorphous SiO₂, with no vacuum. In the plane the GaN has r²SCAN's lattice constant (a = 3.184 Å). The film is one small, fully bonded network of about 2.3 g/cm³, which stands in for the glass. Interface 1 has 12 Ga–O bonds to the film. Interface 2 has seven N–Si and four N–Ga bonds to the film, with four Ga atoms in the film beside it. Both faces' bonding was chosen by counting electrons, to fill every bond and to offset the crystal's polarisation. The cell has one threefold Ga atom and three threefold O atoms. The cell is one of 48 networks that were annealed by switching bonds under a model of springs, with six H atoms on chosen sorts of site. The learned potential PET-MAD relaxed the lowest, and r²SCAN chose among eight for a low energy, a clean gap, a small field in the channel and a usual density. The cell was aged until 47 anneals and pushes with PET-MAD proposed nothing that r²SCAN put 0.01 eV lower. r²SCAN then relaxed its atoms and its period. A real interface has many local structures, and this is only one.", "method": "Plane-wave PAW DFT in our DFT code, with waves that fade out about a cutoff of 510 eV and end at 561, the one k-point (¼, ¼, ¼) and 0.01 eV of Gaussian smearing. A model of springs sketched routes for this step, with its possible partners and the sides from which they meet. A learned potential followed those, and proposed 2 routes. The meta-GGA r²SCAN took a single point at each one's top, and relaxed the ends of each, with all atoms free in a fixed lattice. It ran a climbing-image nudged elastic band of five inner images on 2 of them, and the one with about the lowest top is given, with a preference for the named bonds and for low ends. The screened hybrid HSE06 then relaxed that route's ends and band again. The values in the double range-separated hybrid HISS and the long-range corrected hybrid LC-ωPBE are single points on HSE06's structures. The values in r²SCAN+rVV10 and the GGA RPBE are single points on r²SCAN's structures. The periodic images of each stage's fitted dipole are removed by this study's own model of layered dielectrics. Every functional's start, top and end were solved with a search for lower electronic states. This is one step at one site of one model, and another mechanism can be lower. The energies have no vibrations, tunnelling or temperature.", "known_errors": "Against 10 measured activation energies of H₂'s reaction with dangling bonds and of the H's loss, with zero-point terms, HSE06 was 0.35 eV off on average (16% of their size). That missed our marks, but beat predicting no change between like cases. The others' mean misses were: HISS 0.36 eV (17%), r²SCAN 0.39 eV (18%). At the Si and Ge of a channel, its barriers counted from H₂ in the gas were on average 0.33 eV too low (21%), and its energies to free an H atom 0.48 eV too high (18%). Some of the measured barriers count from H₂ dissolved in the oxide, which could move that first error by 0.1 eV (6%) either way. Those are all in Si, SiGe, SiC or SiO₂, and no other material's, passivant's or step's energy was checked. In 162 cases drawn at random, a wider search from another seed found a top over 0.1 eV lower in r²SCAN for 11, by up to 1.05 eV (65% of its barrier). In 124 cases, VASP's r²SCAN barrier on the same structures differed by 0.01 eV on average (0.9%). A site alone was relaxed once from the clean stack's structure, with no search for lower forms. ", "notes": ["In HSE06 and r²SCAN the H that is given off ends bonded to O263, and not as a free atom.", "In r²SCAN the path passes a well of at least 0.39 eV, so it is more than one step, and only one of its tops was climbed."], "conventions": "The reaction energy is the end's less the start's. Each is this route's own local minimum, with the reactants or the products side by side, and their lowest form can lie well under it. Atoms keep their numbers in the clean stack, but for added ones and the site's own H, which follow those, and z runs across the layers. Each near atom is given in one periodic image, so a bond may cross the cell's edge. An IAO charge is an atom's charge in our DFT code's intrinsic atomic orbitals.", "bonds_in_HSE06": {"broken": ["Ga136–S267", "Ga137–H269", "S267–H269"], "formed": ["Ga138–S267", "Ga148–S267", "O263–H269"]}, "reverse_barrier_eV": {"HSE06": 0.97, "HISS": 1.11, "LC-ωPBE": 1.16, "r²SCAN": 0.82, "r²SCAN+rVV10": 0.83, "RPBE": 0.82}, "agreement_of_the_functionals": {"spread_of_the_barrier": "0.30 eV, or 19% of HSE06's barrier", "all_give_the_reaction_energy_one_sign": true}, "paths": {"HSE06": {"distance_along_it_angstrom": [0.0, 2.9, 3.79, 4.95, 6.32, 8.8, 10.49], "uncorrected_energy_eV": [0.0, 0.56, 0.6, 0.43, 0.89, 1.58, 0.62], "lengths_angstrom": {"Ga136–S267": [2.34, 2.31, 2.28, 2.3, 2.4, 3.5, 3.52], "Ga137–H269": [1.85, 1.72, 1.7, 1.72, 1.53, 1.64, 2.58], "Ga138–S267": [3.84, 2.62, 3.43, 2.77, 2.72, 2.29, 2.31], "Ga148–S267": [4.41, 3.87, 4.32, 3.79, 3.42, 2.6, 2.52], "O263–H269": [2.7, 2.59, 2.53, 2.69, 2.31, 2.37, 0.99], "S267–H269": [1.53, 1.77, 1.73, 1.77, 2.93, 3.94, 4.95]}}, "r²SCAN": {"distance_along_it_angstrom": [0.0, 2.78, 4.37, 6.17, 7.99, 9.75, 11.18], "uncorrected_energy_eV": [0.0, 0.56, 0.16, 0.62, 1.5, 1.23, 0.69], "lengths_angstrom": {"Ga136–S267": [2.34, 2.31, 2.31, 2.33, 3.18, 3.5, 3.51], "Ga137–H269": [1.84, 1.71, 1.76, 1.71, 1.6, 1.56, 2.53], "Ga138–S267": [3.84, 2.68, 3.81, 2.51, 2.28, 2.31, 2.31], "Ga148–S267": [4.42, 3.85, 4.4, 3.85, 3.53, 2.59, 2.53], "O263–H269": [2.68, 2.58, 2.68, 2.53, 2.71, 2.15, 1.0], "S267–H269": [1.53, 1.79, 1.61, 1.87, 2.46, 4.19, 4.94]}}}, "hydrogen's_vibrations_in_r²SCAN": {"moving_atoms_with_all_others_held": ["H269"], "harmonic_modes_per_cm": {"start": [761, 963, 1084], "top": [261, 731, 1627], "end": [539, 1177, 2877]}, "note": "The top's unstable mode needs atoms that are held here, so it isn't among these, and the top's zero-point term keeps a mode too many.", "zero_point_energy_to_add_eV": {"barrier": {"H": -0.012, "D": -0.008}, "reverse_barrier": {"H": -0.122, "D": -0.087}, "reaction_energy": {"H": 0.111, "D": 0.078}}}, "electrons_in_HSE06": {"gap of GaN, eV": 3.21, "start": {"iao_charges": {"S267": 0.06, "H268": 0.17, "H269": 0.03, "Ga138": 0.95}, "hirshfeld_spins": {"Ga137": 0.31, "S267": 0.27, "H269": 0.1, "N121": 0.06}, "localised orbitals over the valence edge of GaN": [{"eV": 2.22, "spin": "up", "filling": 1.0, "largest_shares": {"S267": 0.22, "H269": 0.21, "Ga137": 0.2, "N121": 0.07}}, {"eV": 4.17, "spin": "down", "filling": 0.0, "largest_shares": {"S267": 0.14, "Ga137": 0.14, "H269": 0.13, "Ga138": 0.04}}]}, "top": {"iao_charges": {"S267": 0.01, "H268": 0.1, "H269": 0.04, "Ga138": 0.77}, "hirshfeld_spins": {"H269": 0.24, "N121": 0.15, "S267": 0.11, "Ga137": 0.1}, "localised orbitals over the valence edge of GaN": [{"eV": 0.1, "spin": "up", "filling": 1.0, "largest_shares": {"S267": 0.34, "N122": 0.2, "O226": 0.06, "O259": 0.05}}, {"eV": 0.5, "spin": "down", "filling": 1.0, "largest_shares": {"S267": 0.28, "N122": 0.16, "H269": 0.11, "N121": 0.05}}, {"eV": 0.72, "spin": "down", "filling": 0.0, "largest_shares": {"H269": 0.28, "N121": 0.13, "S267": 0.1, "O151": 0.07}}]}, "end": {"iao_charges": {"S267": -0.05, "H268": 0.1, "H269": 0.39, "Ga138": 0.77}, "hirshfeld_spins": {"Ga137": 0.44, "H269": 0.09, "N121": 0.08}, "localised orbitals over the valence edge of GaN": [{"eV": 0.21, "spin": "down", "filling": 1.0, "largest_shares": {"S267": 0.34, "N122": 0.19, "O226": 0.06}}, {"eV": 1.99, "spin": "up", "filling": 1.0, "largest_shares": {"Ga137": 0.35, "H269": 0.18, "N121": 0.1, "N132": 0.07}}]}}, "ends_in_HSE06": {"start": [{"atom": "S267", "bonds_angstrom": {"H268": 1.352, "H269": 1.533, "Ga136": 2.338}, "bond_angles_degrees": [87.3, 88.6, 91.2]}, {"atom": "H268", "bonds_angstrom": {"S267": 1.352}}, {"atom": "H269", "bonds_angstrom": {"S267": 1.533, "Ga137": 1.846}, "bond_angles_degrees": [143.3]}, {"atom": "Ga138", "bonds_angstrom": {"N124": 1.861, "N125": 1.871, "N122": 1.887}, "bond_angles_degrees": [116.5, 118.2, 119.0]}], "end": [{"atom": "S267", "bonds_angstrom": {"H268": 1.346, "Ga138": 2.306, "Ga148": 2.52}, "bond_angles_degrees": [78.4, 92.5, 96.4]}, {"atom": "H268", "bonds_angstrom": {"S267": 1.346}}, {"atom": "H269", "bonds_angstrom": {"O263": 0.993}}, {"atom": "Ga138", "bonds_angstrom": {"N124": 1.914, "N125": 1.935, "N122": 1.954, "S267": 2.306}, "bond_angles_degrees": [81.4, 104.2, 108.9, 110.2, 116.7, 133.2]}]}, "near_atoms_in_HSE06_angstrom": {"start": {"H269": [-0.44, 0.45, 0.03], "Ga137": [0.49, 0.21, -1.54], "O263": [0.54, -1.39, 1.74], "O151": [1.88, 1.66, -0.04], "N121": [-1.3, -0.39, -2.26], "O154": [-1.35, -2.41, 0.3], "H268": [-2.1, -0.52, 0.65], "Si178": [-0.48, -2.65, 1.63], "Ga142": [-1.65, -2.16, -1.5], "N124": [0.85, 1.97, -2.36], "O266": [0.26, 2.42, 1.93], "O245": [2.09, 0.59, 2.43], "Ga136": [-2.58, 0.92, -1.61], "Si181": [1.79, -0.99, 2.69], "O261": [3.26, -0.91, 0.08], "Ga138": [-0.41, 3.28, -1.96], "O153": [-4.23, -0.83, 0.16], "S267": [-1.83, 0.8, 0.6], "N122": [-2.22, 2.79, -2.14], "Si198": [-0.77, 3.43, 2.66], "O226": [-2.29, 2.88, 2.55], "O228": [-4.22, 1.0, 2.2], "Ga109": [0.91, 1.97, -4.27], "H155": [-1.04, -5.26, -0.01], "O259": [-0.52, 4.9, 2.0], "N125": [0.08, 5.07, -2.2], "Ga107": [-2.22, 2.77, -4.2], "Ga148": [-3.55, 4.16, -1.68], "N93": [-0.43, 3.3, -4.79], "Ga110": [0.06, 5.1, -4.18]}, "top, those over 0.1 Å from the start": {"H269": [0.0, 0.0, 0.0], "O263": [0.79, -1.42, 1.72], "N121": [-1.39, -0.39, -2.18], "O154": [-1.2, -2.35, 0.32], "H268": [-2.01, 2.22, 0.31], "Si178": [-0.34, -2.59, 1.66], "N124": [0.75, 1.97, -2.32], "O266": [0.29, 2.38, 2.05], "O245": [2.2, 0.65, 2.47], "Ga136": [-2.83, 0.81, -1.73], "Si181": [2.0, -0.94, 2.7], "O261": [3.46, -0.72, 0.12], "Ga138": [-0.57, 3.23, -1.76], "O153": [-3.71, -0.3, -0.16], "S267": [-1.74, 3.53, 0.18], "N122": [-2.35, 2.61, -2.34], "Si198": [-0.68, 3.44, 2.8], "O226": [-2.21, 2.89, 2.79], "O228": [-4.04, 1.11, 2.14], "O259": [-0.41, 4.95, 2.25], "Ga107": [-2.27, 2.71, -4.27], "Ga148": [-3.52, 4.08, -1.62]}, "end, those over 0.1 Å from the start": {"H269": [0.57, -0.77, 0.89], "O263": [0.64, -1.33, 1.71], "O154": [-1.24, -2.37, 0.3], "H268": [-2.04, 2.22, 0.23], "O266": [0.28, 2.4, 2.04], "O245": [2.16, 0.66, 2.44], "Ga136": [-2.69, 0.92, -2.01], "Si181": [1.97, -0.89, 2.75], "Ga138": [-0.53, 3.25, -1.77], "O153": [-3.98, -0.64, 0.03], "S267": [-1.76, 3.53, 0.16], "N122": [-2.28, 2.7, -2.45], "Si198": [-0.73, 3.45, 2.77], "O226": [-2.24, 2.84, 2.79], "O228": [-4.11, 1.07, 2.14], "O259": [-0.44, 4.97, 2.25], "Ga107": [-2.22, 2.75, -4.35], "Ga148": [-3.46, 4.09, -1.61]}}, "other_routes_in_r²SCAN": ["Its top lies 0.22 eV under the given one's, and in it Si198–S267 also forms."], "run_times": ["r²SCAN relaxation in our DFT code (266 atoms): 59 s on 16 vCPUs (AMD EPYC).", "r²SCAN single point with a search for lower states in our DFT code, 2 runs (265 to 266 atoms): 203 to 294 s each on 16 vCPUs (AMD EPYC).", "sketches of the reaction's routes from a model of springs: 6 s on 2 vCPUs (AMD EPYC).", "searches for saddles and their ends with a learned potential, and not DFT (268 atoms): 95 s on one shared H100.", "r²SCAN single point in our DFT code, 2 runs (268 atoms): 323 to 415 s each on 16 vCPUs (Intel Xeon).", "r²SCAN relaxation of a reaction's end in our DFT code, 5 runs (265 to 268 atoms): 158 to 1,596 s each on 16 vCPUs (AMD EPYC, Intel Xeon).", "r²SCAN elastic band in our DFT code, 2 runs (268 atoms): 3,103 to 9,782 s each on 32 vCPUs (AMD EPYC, Intel Xeon).", "r²SCAN single point with a search for lower states in our DFT code, 3 runs (268 atoms): 17 to 22 s each on one H100.", "HSE06 relaxation in our DFT code (266 atoms): 371 s on 16 vCPUs (AMD EPYC).", "HSE06 single point with a search for lower states in our DFT code, 2 runs (265 to 266 atoms): 35 to 41 s each on one H200.", "HSE06 relaxation of a reaction's end in our DFT code, 2 runs (268 atoms): 25 to 27 s each on one H100.", "HSE06 elastic band in our DFT code (268 atoms): 892 s on one H100.", "HSE06 single point with a search for lower states in our DFT code, 3 runs (268 atoms): 52 to 76 s each on one H100.", "HSE06 relaxation of a reaction's end in our DFT code (265 atoms): 22 s on one H200.", "HISS single point with a search for lower states in our DFT code, 3 runs (268 atoms): 66 to 70 s each on one H100.", "HISS single point with a search for lower states in our DFT code, 2 runs (265 to 266 atoms): 51 to 93 s each on one H200.", "RPBE single point with a search for lower states in our DFT code, 3 runs (268 atoms): 15 to 19 s each on one H100.", "RPBE single point with a search for lower states in our DFT code, 2 runs (265 to 266 atoms): 166 to 342 s each on 16 vCPUs (AMD EPYC, Intel Xeon).", "r²SCAN+rVV10 single point with a search for lower states in our DFT code, 3 runs (268 atoms): 18 to 22 s each on one H100.", "r²SCAN+rVV10 single point with a search for lower states in our DFT code, 2 runs (265 to 266 atoms): 204 to 401 s each on 16 vCPUs (AMD EPYC, Intel Xeon).", "LC-ωPBE single point with a search for lower states in our DFT code, 3 runs (268 atoms): 86 to 109 s each on one H100.", "LC-ωPBE single point with a search for lower states in our DFT code, 2 runs (265 to 266 atoms): 81 to 86 s each on one H200.", "r²SCAN displacements of hydrogen in our DFT code, 3 runs (268 atoms): 602 to 1,232 s each on 16 vCPUs (AMD EPYC 9755, Intel Xeon)."]}